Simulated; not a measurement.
{"formula": "Tl6PoO6", "space_group": "R-3", "property": "electric field gradients and quadrupole couplings", "method": {"name": "r²SCAN", "program": "dft", "known_error": "In our tests on 74 crystals, 83 quadrupole couplings of various elements lay typically 10% from the measured ones, and within 25% four times in five, though small ones can be far off."}, "notes": ["The gradients are for atoms at rest. Vzz is the tensor's principal value of largest size. A coupling is the size of eQVzz/h, for the isotope's tabulated quadrupole moment Q (Stone, IAEA, INDC(NDS)-0833, 2021).", "Spin–orbit coupling is left out, which can move the gradients at and beside Tl and Po. In our tests it moved some heavy elements' by next to nothing, and Bi's in Bi₂Se₃ by over half.", "We haven't compared a gradient at Tl and Po with measurement, so the known error doesn't cover it.", "The remaining notes are on the crystal's structure and ground state.", "Nearly all the compounds of Po from which the hull is built are copies of like elements' compounds, so a missing competing phase is likelier than usual."], "caution": "Some of these results are doubtful; see the notes after them.", "values": {"sites": {"Tl": {"Vzz_1e21_V_per_m2": 21.8, "asymmetry": 0.86}, "Po": {"Vzz_1e21_V_per_m2": 2.03, "asymmetry": 0.0}, "O": {"Vzz_1e21_V_per_m2": 10.3, "asymmetry": 0.11, "Vzz_axis": "towards a neighbouring Po", "isotope": "17O", "quadrupole_coupling_size_MHz": 6.4, "highest_NQR_line_MHz": 1.91}}}, "structure": {"cell": {"a": 9.77, "c": 9.515}, "sites": [["Tl", "18f", 0.053, 0.2368, 0.6685], ["Po", "3a", 0, 0, 0], ["O", "18f", -0.0039, 0.8241, 0.8763]], "relaxed_in": "r²SCAN", "starting_structure": "a guess, made by putting other elements into another crystal's structure, with its cell estimated from like compounds, by learned potentials and a fit to DFT's volumes"}, "ground_state": {"method": "r²SCAN", "program": "dft", "energy_above_hull_meV_per_atom": 34, "magnetic_order": "none"}, "notes_on_the_results": {"notes": ["Among the atoms of O, Vzz lies along 3 different directions.", "By Löwdin's projections, O's p orbital along the axis of Vzz holds 1.46 electrons, and the two across it 1.74 each on average. These counts move charge from anions to cations, so they compare only between sites with like neighbours, and to about 0.03 electron. In our tests such counts followed large changes of a gradient, but not always those of about 10%.", "Where the asymmetry is near 1, Vzz's sign and axis say little.", "The remaining notes are on the crystal's structure and ground state.", "Spin–orbit coupling narrows the gap in r²SCAN little, if at all. In our tests on such compounds of Pb, Bi or Po, that gap was typically 20 to 30% narrower than HSE06's, which may itself be too wide."]}, "run_times": {"this_property": ["r²SCAN single point with electric field gradients (13 atoms, 160 k-points): 25 s on 4 vCPUs (Intel Xeon).", "r²SCAN single point (13 atoms, 160 k-points): 30 s on 4 vCPUs (Intel Xeon).", "Together these used 3.7 vCPU-minutes."]}}